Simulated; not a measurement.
{"formula": "MgV4O9", "space_group": "P4/n", "property": "band gap and magnetic moments under pressure", "method": {"name": "r²SCAN+U (U = 1 eV on V), from cells of slightly less and more volume with the shape and atoms relaxed, at 0 K", "program": "dft", "known_error": "In our tests of r²SCAN on nine mostly stiff crystals without moments, the gap's dE/d ln V was on average 1.0 eV from the measured one and its dE/dP 7 meV per GPa, though a soft crystal's error per GPa can be many times that, and those tests say nothing of a magnet's slopes."}, "notes": ["The remaining notes are on the crystal's structure and ground state.", "r²SCAN+U can choose the wrong magnetic order, or give one to a crystal that really has none.", "A U can give moments to a compound with one d electron that really has none, as it does the metal SrVO₃, and VO₂, whose ions really pair."], "caution": "Some of these results are doubtful; see the notes after them.", "values": {"gap_slope_with_pressure_meV_per_GPa": -14.9, "gap_slope_with_log_volume_eV": 1.11, "least_direct_gap_slope_with_log_volume_eV": 1.01, "log_moment_slope_with_log_volume": 0.19, "hydrostatic_bulk_modulus_GPa": 74.9}, "structure": {"origin_choice": 2, "cell": {"a": 8.165, "c": 4.821}, "sites": [["Mg", "2c", 0.25, 0.25, 0.317], ["V", "8g", 0.0338, 0.6584, 0.1401], ["O", "2a", 0.25, 0.75, 0], ["O", "8g", 0.0138, 0.3164, 0.5376], ["O", "8g", 0.0472, 0.1455, 0.0426]], "relaxed_in": "r²SCAN+U (U = 1 eV on V)", "starting_structure": "a calculated one from the Alexandria database"}, "ground_state": {"method": "r²SCAN+U", "program": "dft", "energy_above_hull_meV_per_atom": 57, "band_gap_eV": 2.29, "magnetic_order": "antiferromagnetic"}, "notes_on_the_results": {"notes": ["With 2% less and more volume (steps of 0.02 in ln V), and the shape and atoms relaxed, in the same magnetic order, the pressure changes by +1.54 and −1.46 GPa, which is a bulk modulus of 74.9 GPa. Each 1% of volume changes a by 0.21% and c by 0.59%.", "The r²SCAN+U gap changes by −25 meV when squeezed and by +20 meV when stretched, so dE/d ln V is 1.11 eV and dE/dP is −14.9 meV per GPa.", "The least direct gap changes by −22 meV when squeezed and by +18 meV when stretched, so its dE/d ln V is 1.01 eV and its dE/dP is −13.4 meV per GPa.", "The integral of the spin density's size, which is 0.35 μB per atom, changes by −0.40% when squeezed and by +0.38% when stretched, so d ln m/d ln V is 0.19.", "Its elastic constants didn't settle whether the structure is mechanically stable, and these results are for it with its symmetry kept."]}, "run_times": {"this_property": ["r²SCAN+U relaxation in a fixed cell, 5 runs (28 atoms, 128 k-points, spin-polarised): from 37 s (1 step) to 1.8 min (6 steps) on 16 vCPUs (AMD EPYC), summing to 5.8 min.", "r²SCAN+U single point with band energies, 3 runs (28 atoms, 128 k-points, bands at 37 k-points, spin-polarised): 39 to 46 s each on 16 vCPUs (AMD EPYC), summing to 2.1 min.", "Together these used 2.1 vCPU-hours."]}}